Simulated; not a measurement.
{"formula": "YRh3Sn2", "space_group": "P6/mmm", "property": "relaxed structure and formation energy", "method": {"name": "r²SCAN", "program": "dft", "known_error": "On alloys and other crystals with few anions or none in our tests, it missed measured formation enthalpies by 0.05 eV per atom and volumes by 1.5% on average. Its competing phases and elements may have used any of our builds. Put on one zero, their energies agreed within 0.13 meV per atom in nine of ten, but about one magnetic run in fifty ended in another state."}, "notes": ["A learned potential took the relaxation's first steps, and DFT finished it. No distortion of lower symmetry was looked for, except any that an order of spins or orbitals brings, so the crystal may be unstable against one.", "The values with spin–orbit coupling rest on a further run, with no atom moved. All the others leave it out.", "The hull is built from a list of measured and predicted phases of these elements, in the same method. Most of those were relaxed by a learned potential and then loosely by DFT, which in a few left the potential's cell as it was.", "In our tests the cohesive energies of 22 transition metals missed by 0.4 eV per atom on average, and a compound carries its elements' errors in proportion.", "The states at the Fermi level are averaged over about 0.1 eV.", "The formation energy is relative to hcp Y (ferromagnetic in r²SCAN, unlike the real metal; the moments lower that metal by about 40 meV per Y atom), fcc Rh and grey Sn.", "Our list of phases has no other structure of this formula, so none was compared.", "r²SCAN puts grey tin, the reference for Sn, about 0.1 eV per atom too far below white tin, the metal (against the real difference in Mehl et al., arXiv:2010.07168). So a metal's formation energy can be about 0.1 eV too high for each Sn atom, as our fit to measured intermetallics also finds, with a wide scatter. That changes its energy above the hull only where elemental Sn is a competing phase."], "values": {"formation_energy_eV_per_atom": -0.635, "energy_above_hull_meV_per_atom": 89, "cohesive_energy_eV_per_atom": 5.13, "band_gap_eV": 0.0, "states_at_fermi_level_per_eV_per_atom": 0.38, "unenhanced_sommerfeld_coefficient_mJ_per_K2_per_mol_of_atoms": 0.89, "density_g_per_cm3": 9.09, "volume_Å3_per_atom": 19.33, "magnetic_order": "none", "formation_energy_with_spin_orbit_eV_per_atom": -0.631, "band_gap_with_spin_orbit_eV": 0.0, "states_at_fermi_level_with_spin_orbit_per_eV_per_atom": 0.38, "dimensions_of_bonding": 3, "is_polar": false, "nearest_neighbours_Å": {"Rh–Sn": 2.62, "Y–Sn": 3.31}, "neighbours": {"Y": "6 Sn at 3.31 Å, 12 Rh at 3.52 Å and 2 Y at 4.07 Å", "Rh": "4 Sn at 2.62 Å, 4 Rh at 2.87 Å and 4 Y at 3.52 Å", "Sn": "6 Rh at 2.62 Å, 3 Y at 3.31 Å and 3 Sn at 3.31 Å"}, "lowest_mixture_of_other_formulas": [{"formula": "YRh4Sn2", "space_group": "Pnma", "share_of_atoms": 0.5, "formation_energy_eV_per_atom": -0.653, "structure_is_by_analogy": true}, {"formula": "Y4Rh7Sn6", "space_group": "Im-3m", "share_of_atoms": 0.405, "formation_energy_eV_per_atom": -0.865, "structure_is_by_analogy": true}, {"formula": "RhSn", "space_group": "Pnma", "share_of_atoms": 0.095, "formation_energy_eV_per_atom": -0.488, "structure_is_by_analogy": true}], "energy_above_that_mixture_meV_per_atom": 89}, "structure": {"cell": {"a": 5.733, "c": 4.075}, "sites": [["Y", "1a", 0, 0, 0], ["Rh", "3g", 0.5, 0, 0.5], ["Sn", "2c", "1/3", "2/3", 0]], "relaxed_in": "r²SCAN", "before_relaxation": {"source": "a calculated one from the Alexandria database", "space_group": "P6/mmm", "cell": {"a": 5.763, "c": 4.126}, "sites": [["Y", "1a", 0, 0, 0], ["Rh", "3g", 0.5, 0, 0.5], ["Sn", "2c", "1/3", "2/3", 0]]}}, "notes_on_the_results": {"notes": ["The RhSn in the mixture lies 27 meV per atom below a measured form, which is in space group P2_13 (COD 1538742).", "The relaxed crystal is itself among the listed phases, one built by analogy with a form of YRh₃Si₂.", "No lower state came from starting with parallel spins."]}, "run_times": {"relaxation_and_ground_state": ["The learned potential PET-MAD, first guess at the structure, which DFT may not use (6 atoms): 14 s on 4 vCPUs (Intel Xeon).", "r²SCAN single point, 5 runs (6 atoms): from 8 s (96 k-points, spin-polarised) to 21 s (972 k-points) on 4 vCPUs (Intel Xeon), summing to 65 s.", "r²SCAN relaxation (6 atoms, 441 k-points, 4 steps): 17 s on 4 vCPUs (Intel Xeon).", "r²SCAN relaxation (6 atoms, 972 k-points, 3 steps): 12 s on 16 vCPUs (Intel Xeon).", "r²SCAN single point with band energies (6 atoms, 490 k-points, bands at 171 k-points): 17 s on 4 vCPUs (Intel Xeon).", "r²SCAN single point with density of states (6 atoms, 175 k-points, 1,400-point k-mesh for the density of states): 14 s on 4 vCPUs (Intel Xeon).", "r²SCAN+SOC single point with density of states (6 atoms, 175 k-points, 1,400-point k-mesh for the density of states): 13 s on 16 vCPUs (Intel Xeon).", "Together these used 15 vCPU-minutes."]}}